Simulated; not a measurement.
{"formula": "Cs2ThCl6", "space_group": "P-3m1", "property": "Bader charges", "method": {"name": "r²SCAN+rVV10, with Bader's analysis of the density", "program": "our DFT code", "known_error": "In our tests on over 100 crystals, our DFT code's and VASP's mean charges of an element differed by 0.01 e in the median, and by about 0.3 e at most, in perchlorates, where our DFT code's match a calculation with all the electrons."}, "notes": ["A Bader charge is not an oxidation state: in a salt it's usually smaller, and in an alloy it also counts how the atoms share the space.", "Our own script averages the atoms' charges, and gives any maximum of the density on a bond between two like atoms of a non-metal or metalloid to those atoms.", "The values leave out spin–orbit coupling.", "The remaining notes are on the crystal's structure and ground state.", "A real form can lie above another if it is made at high pressure or temperature. DFT can also misrank two forms, as r²SCAN puts rutile above anatase, and hcp Co above bcc.", "The gap of a halide in r²SCAN+rVV10 is typically 25 to 35% too narrow, by our tests."], "caution": "The crystal's structure or ground state is in some doubt; see the notes after the results.", "values": {"mean_charges_e": {"Cs": 0.88, "Th": 2.6, "Cl": -0.73}, "mean_basin_volumes_Å3": {"Cs": 37.6, "Th": 19.9, "Cl": 33.2}}, "structure": {"cell": {"a": 7.541, "c": 5.972}, "sites": [["Cs", "2d", "1/3", "2/3", 0.2624], ["Th", "1a", 0, 0, 0], ["Cl", "6i", 0.1718, 0.8282, 0.754]], "relaxed_in": "r²SCAN+rVV10", "starting_structure": "a measured one from the Crystallography Open Database"}, "ground_state": {"method": "r²SCAN+rVV10", "program": "our DFT code", "energy_above_hull_meV_per_atom": 14, "magnetic_order": "none"}, "notes_on_the_results": {"notes": ["The remaining notes are on the crystal's structure and ground state.", "The crystal lies 14 meV per atom above another structure of this formula, one from our own calculations in space group C2/c."]}, "run_times": {"this_property": ["Our DFT code, r²SCAN+rVV10 single point with Bader charges (9 atoms, 175 k-points): 15 s on 4 vCPUs (AMD EPYC)."]}}